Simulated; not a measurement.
{"formula": "CaSn2Te3", "space_group": "Immm", "property": "lattice thermal conductivity", "of": {"temperature_K": 600}, "method": {"name": "the phonons' Boltzmann equation with three-phonon, four-phonon and isotope scattering, and wave-like tunnelling between branches, on forces from r²SCAN+rVV10", "program": "The DFT code, phono3py 4.13 and FourPhonon 1.3, with our own scripts for the force constants", "known_error": "In our tests near 300 K, some in PBEsol, crystals that were too anharmonic for this method or had imaginary modes came out at 0.3 to 4 times the measured value."}, "notes": ["The crystal is taken as perfectly ordered, and any mixing of its elements on one kind of site, as in a solid solution, would usually lower the conductivity, and greatly if their masses differ widely.", "An element's sites are numbered in the order in which the structure lists them.", "Wavevectors q are in the reciprocal axes of the conventional cell.", "The values leave out spin–orbit coupling.", "The remaining notes are on the crystal's structure and ground state.", "Without spin–orbit coupling, a narrow gap in r²SCAN+rVV10 of a compound of Sb, Te, Hg or Tl can be too wide as well as too narrow.", "With spin–orbit coupling a gap in r²SCAN+rVV10 is usually too narrow, so it needn't be nearer the real one than the gap without."], "caution": "Some of these results are doubtful; see the notes after them.", "values": {"conductivity_W_per_m_K": null}, "structure": {"cell": {"a": 4.492, "b": 6.334, "c": 13.536}, "sites": [["Ca", "2a", 0, 0, 0], ["Sn", "4i", 0, 0, 0.3339], ["Te", "2d", 0.5, 0, 0.5], ["Te", "4j", 0.5, 0, 0.1668]], "relaxed_in": "r²SCAN+rVV10", "starting_structure": "a calculated one from the Alexandria database"}, "ground_state": {"method": "r²SCAN+rVV10", "program": "dft", "energy_above_hull_meV_per_atom": 28, "magnetic_order": "none"}, "notes_on_the_results": {"notes": ["The conductivity isn't settled, since in displacements as large as thermal motion's at 600 K the cubic forces are 35.3% of the harmonic ones, and we trust force constants of the lattice at rest only up to 30%. The fitted force constants give no imaginary phonon.", "Its phonons' widths are on average 12.2% of their frequencies, where we trust this perturbation theory only up to 8%. Without four-phonon scattering, whose calculated rates are unsure once they are so high, the mean width would be 5.3%. The solution itself came to 0.78 W/(m K), as a mean over directions. That and the figures below may be far off, and count as no values. In our tests, crystals that were too anharmonic mostly came out at 0.4 to 0.9 times their measured conductivities, but CuI at 4 times. The force constants were fitted to the forces in 156 randomly displaced supercells, with Born charges found by perturbation theory with r²SCAN.", "By direction, the solution came to 0.70 W/(m K) along a, 1.01 along b and 0.62 along c.", "The heat capacity is 1.28 MJ/(m³ K). In displacements as large as classical thermal motion's, the cubic forces are 35% of the harmonic ones. The strongest bonds set that figure, which says little of a loosely held atom. Over all the modes, most of which carry little heat, the phonons' widths are on average 12.2% of their frequencies, and would be 5.3% without four-phonon scattering. Four-phonon collisions make 40% of the scattering of those that carry the heat.", "Half of the heat is carried by phonons below 44 cm⁻¹, and nine tenths below 91, in a spectrum that reaches 189 and whose widest gap runs from 137 to 154. Half is carried by free paths of over 2.1 nm, in modes that hold 4.6% of the heat capacity. Half is carried by phonons that are faster than 1.5 km/s, and half by those that live longer than 1.2 ps. These medians follow whichever modes still carry the heat, so more scattering can raise them.", "By frequency, in steps of 20 cm⁻¹ from zero, the shares of the heat are 18, 27, 17, 18, 14 and 3%, with 2% above 120. By branch, counted from the lowest at each wavevector, the first 6 carry 29, 17, 10, 4, 4 and 5%, and the other 12 together 31%.", "These are the 8 modes with the largest shares of the heat on this mesh of 2,210 wavevectors, each with its number of equivalent wavevectors, its frequency, speed and lifetime, and their joint share: branch 1 at q = (0, 1/13, 0), ×2, 6 cm⁻¹, 1.5 km/s, 130 ps, 2.0%; branch 2 at q = (0, 1/13, 0), ×2, 6 cm⁻¹, 1.6 km/s, 100 ps, 1.6%; branch 1 at q = (1/17, 1/13, 1/5), ×8, 12 cm⁻¹, 1.6 km/s, 27 ps, 1.6%; branch 1 at q = (1/17, 0, 0), ×2, 7 cm⁻¹, 1.5 km/s, 71 ps, 1.2%; branch 2 at q = (1/17, 0, 1/5), ×4, 10 cm⁻¹, 1.6 km/s, 31 ps, 1.1%; branch 1 at q = (0, 0, 1/5), ×2, 8 cm⁻¹, 1.5 km/s, 41 ps, 0.8%; branch 1 at q = (1/17, 0, 1/5), ×4, 10 cm⁻¹, 1.5 km/s, 26 ps, 0.8%; branch 1 at q = (2/17, 1/13, 1/5), ×8, 20 cm⁻¹, 2.5 km/s, 6.2 ps, 0.8%. The modes nearest Γ also stand for the longer waves that the mesh misses, so their shares, and those of the lowest frequencies, depend on the mesh. The four-phonon rates are sampled at random, so the lifetime and share of a mode that is scattered mostly that way can be far off.", "It would be 84% higher without four-phonon scattering, the same with one isotope of each element, and 3% lower by relaxation times, which treat every collision as resisting the flow. The rise without four-phonon scattering is more than those collisions' share suggests, partly since it rests on modes with little other scattering, which are sampled coarsely. Tunnelling between modes gives 36% of it, or 0.28 W/(m K), which is left out of the shares of the heat above. Our own correction for the longest sound waves, which phono3py's mesh samples poorly, gives 4% of the conductivity. In grains of 100 nm, whose walls scatter every phonon, it is 0.73 W/(m K), or 94% as much. That includes 0.28 W/(m K) of tunnelling, which was calculated again with the walls' scattering added to the modes' widths. Of the heat in those grains, tunnelling aside, half is carried below 49 cm⁻¹ and nine tenths below 92, and the lowest three branches carry 53%. With tunnelling, the conductivity within such a grain is 0.67 W/(m K) along a, 0.94 along b and 0.58 along c. Tunnelling isn't calculated again for the mean values without four-phonon scattering and with one isotope of each element, but is held at 0.28 W/(m K).", "By the fitted force constants, the lowest optical mode at Γ is 33 cm⁻¹, moving the atoms mostly along b, with 61% of its kinetic energy on Sn and 37% on Te (34% on Te2); and the lowest mode of the waves that double the cell, at the zone-boundary point q = (0, 0, 1), is 32 cm⁻¹, moving the atoms mostly along b, with 53% of its kinetic energy on Te (53% on Te2) and 47% on Sn. Under 40 cm⁻¹ the fit can be off by tens of cm⁻¹, and can hide a weak instability. A mode can be low because its atoms are heavy, so these shares needn't show which atom is held most loosely.", "At 600 K its phonons are strongly damped. Heat then also shifts their frequencies, which is left out, and can change the value by a third or more.", "A separate calculation of its harmonic spectrum, by frozen waves, found no imaginary mode at its own wavevectors."]}, "run_times": {"this_property": ["Drawing of randomly displaced supercells: 1 s on 4 vCPUs (Intel Xeon).", "r²SCAN+rVV10 single point, 158 runs: from 6 s (18 atoms, 3×3×3 k-mesh) to 24 s (24 atoms, 3×3×3 k-mesh) on 16 vCPUs (AMD EPYC), summing to 38 min.", "r²SCAN+rVV10 single point, 2 runs (18 atoms, 18 k-points): 19 to 22 s each on 4 vCPUs (AMD EPYC).", "r²SCAN DFPT permittivity and Born charges with their ground state (6 atoms, 192 k-points, 768-point k-mesh for the density and further k-points of its own for the field's response): 62 s on 16 vCPUs (AMD EPYC).", "phono3py and FourPhonon, phonon Boltzmann transport with three-phonon scattering and randomly sampled four-phonon processes, after a fit of force constants to given forces (6 atoms, 2,210 three-phonon q-points): 5.3 min on 16 vCPUs (AMD EPYC).", "Together these used 12 vCPU-hours."]}}